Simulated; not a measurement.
{"formula": "MnSbSe2I", "space_group": "C2/m", "property": "magnetic ground state among collinear orders", "method": {"name": "r²SCAN+rVV10", "program": "dft", "known_error": "On insulators without a U in our tests, it told rightly whether a magnet has a net moment or is an antiferromagnet in 124 of 135, missed measured ordered moments by 0.4 μB on average, and gave an order to 9 of 22 that really have none. Its competing phases and elements may have used one too. Put on one zero, their energies agreed within 0.13 meV per atom in nine of ten, but about one magnetic run in fifty ended in another state."}, "notes": ["The moments are spins alone, and a site's is that within a sphere whose radius is about 0.4 of its atom's shortest bond.", "A label such as Mn1 counts that element's sites, in the structure's order.", "The values with spin–orbit coupling rest on a further run, with no atom moved and the spins started along c. All the others leave it out.", "Without a U, the gap in r²SCAN+rVV10 of a compound with moments on an open d shell can be several times too narrow.", "With spin–orbit coupling a gap in r²SCAN+rVV10 is usually too narrow, so it needn't be nearer the real one than the gap without."], "caution": "Some of these results are doubtful; see the notes after them.", "structure": {"cell": {"a": 13.299, "b": 4.03, "c": 10.064, "beta": 91.69}, "sites": [["Mn", "2a", 0, 0, 0], ["Mn", "2c", 0, 0, 0.5], ["Sb", "4i", 0.2938, 0, 0.1849], ["Se", "4i", 0.072, 0, 0.7581], ["Se", "4i", 0.3626, 0, 0.9445], ["I", "4i", 0.3642, 0, 0.5745]], "relaxed_in": "r²SCAN+rVV10", "starting_structure": "a measured one from the Crystallography Open Database"}, "values": {"magnetic_order": "antiferromagnetic", "kind_of_order_is_decided_in_this_method": true, "net_moment_μB_per_formula_unit": 0.0, "site_moments_μB": {"Mn1": [4.36, -4.36], "Mn2": [4.42, -4.42]}, "with_spin_orbit": {"sizes_of_spin_moments_μB": {"Mn": 4.39}}, "without_it_on_the_same_k_points": {"sizes_of_spin_moments_μB": {"Mn": 4.39}}, "list_of_orders": [{"order": "the ground state's order (spins opposed in all of the Mn1–Mn1 pairs at 4.03 Å, all of the Mn2–Mn2 pairs at 4.03 Å, all of the Mn1–Mn2 pairs at 5.05 Å and half of the Mn1–Mn1 pairs at 6.95 Å)", "energy_meV_per_magnetic_atom": -22}, {"order": "spins opposed in none of the Mn1–Mn1 pairs at 4.03 Å, none of the Mn2–Mn2 pairs at 4.03 Å, all of the Mn1–Mn2 pairs at 5.05 Å and all of the Mn1–Mn1 pairs at 6.95 Å", "energy_meV_per_magnetic_atom": -22}, {"order": "spins opposed in none of the Mn1–Mn1 pairs at 4.03 Å, none of the Mn2–Mn2 pairs at 4.03 Å, all of the Mn1–Mn2 pairs at 5.05 Å and none of the Mn1–Mn1 pairs at 6.95 Å", "energy_meV_per_magnetic_atom": -21}, {"order": "parallel spins", "energy_meV_per_magnetic_atom": 0}]}, "ground_state": {"method": "r²SCAN+rVV10", "program": "dft", "energy_above_hull_meV_per_atom": 0}, "notes_on_the_results": {"notes": ["By their coarse meshes of k-points, the list's energies can be several meV off.", "Spins are opposed in all of the Mn1–Mn1 pairs at 4.03 Å and in all of the Mn2–Mn2 pairs at 4.03 Å.", "This is the lowest state found from 12 collinear starts. The list's distances and energies, per Mn, are from rougher runs with fewer k-points, on the structure relaxed from parallel spins. With the two compared states relaxed and with the full k-points, this state lies 23 meV per Mn below parallel spins. The list leaves out further states, from −17.7 up.", "The ground state's band edges weren't searched for again with spin–orbit coupling, so its gap with that may be too wide."]}}